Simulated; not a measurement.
{"formula": "NdPO4", "space_group": "P6_222", "property": "elastic stiffness", "method": {"name": "r²SCAN, from the stresses under strains of about 1% with the atoms relaxed, at 0 K", "program": "our DFT code", "known_error": "In our tests of r²SCAN on semiconductors and insulators without moments, the bulk modulus was typically 6% from the measured one (167 crystals), and the shear modulus 4%, mostly too high (57)."}, "notes": ["The constants are the independent ones, in Voigt's notation, with x along a and y in the plane of a and b.", "The first three moduli are a polycrystal's, as Hill's means of Reuss's and Voigt's bounds, and they give the sound speeds and the Debye temperature. The hydrostatic bulk modulus is a single crystal's, in the limit of zero pressure. The minimum conductivity is Cahill's estimate of what vibrations alone would carry in the same solid fully disordered, at high temperature, and isn't the crystal's.", "An elastically stable crystal can still have unstable vibrations.", "With 4f held in the core, any softening from those electrons' order or their response to a strain is left out. In our tests on 19 such crystals of trivalent lanthanides, eight of them elements, the bulk modulus was typically 4% from the measured one.", "The remaining notes are on the crystal's structure and ground state.", "A real form can lie above another if it is made at high pressure or temperature. DFT can also misrank two forms, as r²SCAN puts rutile above anatase, and hcp Co above bcc.", "Nd is calculated as trivalent, with its 4f electrons held in the core, so their moment and levels are left out. Its PAW file is pslibrary's, regenerated with an added f projector that was set by agreement with VASP.", "The gap in r²SCAN is usually too narrow, but the 4f levels that are left out, above all Pr's and Tb's, can really lie inside a wide gap, and make the real one narrower still."], "structure": {"cell": {"a": 7.13, "c": 6.357}, "sites": [["Nd", "3c", 0.5, 0, 0], ["P", "3d", 0.5, 0, 0.5], ["O", "12k", 0.137, 0.4464, 0.3152]], "relaxed_in": "r²SCAN", "starting_structure": "a calculated one from the Materials Project"}, "values": {"bulk_modulus_GPa": 106, "shear_modulus_GPa": 54.5, "young_modulus_GPa": 139, "poisson_ratio": 0.28, "elastically_stable": true, "elastic_constants_GPa": {"C11": 174, "C12": 62.5, "C13": 59.6, "C33": 251, "C44": 42.9}, "density_g_per_cm3": 4.26, "hydrostatic_bulk_modulus_GPa": 105, "bulk_modulus_bounds_GPa": [105, 107], "shear_modulus_bounds_GPa": [52.8, 56.2], "universal_anisotropy_index": 0.35, "bulk_over_shear_modulus": 1.94, "young_moduli_along_x_y_z_GPa": [145, 145, 221], "linear_compressibilities_along_x_y_z_per_TPa": [3.66, 3.66, 2.24], "longitudinal_sound_speed_km_per_s": 6.47, "transverse_sound_speed_km_per_s": 3.58, "mean_sound_speed_km_per_s": 3.99, "debye_temperature_K": 475, "minimum_lattice_thermal_conductivity_W_per_m_K": 1.2}, "measured": ["Measured on NdPO4 (monazite, P21/c): Young's modulus 157 GPa.", "Measured on NdPO4 (P21/c): Young's modulus 157 GPa (polycrystal).", "Measured on NdPO4 (P21/c): Young's modulus 164 GPa (polycrystal).", "Measured on NdPO4 (P21/c): bulk modulus 127 GPa (polycrystal).", "Measured on NdPO4 (monazite, P21/c): density 5.43 g/cm³ (natural mineral, calculated from cell).", "Measured on NdPO4 (monazite, P21/c): shear modulus 61 GPa.", "Measured on NdPO4 (P21/c): shear modulus 61 GPa (polycrystal)."], "ground_state": {"method": "r²SCAN", "program": "our DFT code", "energy_above_hull_meV_per_atom": 35, "magnetic_order_without_4f_moments": "none"}, "notes_on_the_results": {"notes": ["The remaining notes are on the crystal's structure and ground state.", "The crystal lies 35 meV per atom above another structure of this formula, a measured one (COD 9001650) in space group P2_1/c."]}, "run_times": {"this_property": ["Our DFT code, r²SCAN relaxation in a fixed cell for the elastic constants, 5 runs (18 atoms, 80 k-points): from 10 s (4 steps) to 31 s (8 steps) on 16 vCPUs, summing to 84 s."]}}